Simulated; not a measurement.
{"formula": "Zn2Cr3O8", "space_group": "P6_3mc", "property": "Bader charges", "method": {"name": "r²SCAN+U (U = 1 eV on Cr), with Bader's analysis of the density", "program": "our DFT code", "known_error": "In our tests on over 100 crystals, our DFT code's and VASP's mean charges of an element differed by 0.01 e in the median, and by about 0.3 e at most, in perchlorates, where our DFT code's match a calculation with all the electrons."}, "notes": ["Sites are numbered by element in the order of the structure's list, and are given only where an element's atoms differ by 0.05 e or more.", "A Bader charge is not an oxidation state: in a salt it's usually smaller, and in an alloy it also counts how the atoms share the space.", "Our own script averages the atoms' charges, and gives any maximum of the density on a bond between two like atoms of a non-metal or metalloid to those atoms.", "The remaining notes are on the crystal's structure and ground state.", "r²SCAN+U can choose the wrong magnetic order, or give one to a crystal that really has none."], "values": {"mean_charges_e": {"Zn": 1.4, "Cr": 2.05, "O": -1.12}, "charges_of_unlike_sites_e": {"Zn1": 1.37, "Zn2": 1.43, "O1": -1.08, "O2": -1.23, "O3": -1.04, "O4": -1.18}, "mean_basin_volumes_Å3": {"Zn": 9.6, "Cr": 6.9, "O": 11.9}}, "structure": {"cell": {"a": 5.782, "c": 9.327}, "sites": [["Zn", "2b", "1/3", "2/3", 0], ["Zn", "2b", "1/3", "2/3", 0.3973], ["Cr", "6c", 0.1626, 0.8374, 0.6811], ["O", "2a", 0, 0, 0.0719], ["O", "2b", "1/3", "2/3", 0.7913], ["O", "6c", 0.1623, 0.8377, 0.2759], ["O", "6c", 0.4813, 0.5187, 0.5617]], "relaxed_in": "r²SCAN+U (U = 1 eV on Cr)", "starting_structure": "a calculated one from the Materials Project"}, "ground_state": {"method": "r²SCAN+U", "program": "our DFT code", "energy_above_hull_meV_per_atom": 71, "magnetic_order": "ferromagnetic"}, "notes_on_the_results": {"notes": ["The remaining notes are on the crystal's structure and ground state.", "In our tests on oxides of tetravalent or pentavalent Cr, so narrow a gap in r²SCAN with a U was typically a quarter of HSE06's. So it may be several times too narrow, though the only one that we could set against measurement was too wide."]}, "run_times": {"this_property": ["Our DFT code, r²SCAN+U single point with Bader charges (26 atoms, 196 k-points, spin-polarised): 45 s on 16 vCPUs (AMD EPYC)."]}}